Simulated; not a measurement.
{"material": "Pb on c-BN(110)", "family": "contacts to nitride semiconductors", "design": {"semiconductor": "c-BN", "face": "(110)", "contact": "Pb"}, "name": "Pb on c-BN(110)", "semiconductor": "c-BN", "semiconductor_face": "(110)", "contact": "Pb", "contact_structure": "fcc", "contact_space_group": "Fm-3m", "spin": "none, so any magnetic order is left out", "terminating_element": null, "segregated_element": null, "method": "Periodic cells of alternating semiconductor and contact, each with two interfaces and its own orientation of the contact, which takes the strain. The learned potential PET-MAD chose each cell's endings and arrangement. Our DFT code then relaxed all but the semiconductor's middle in r²SCAN (PAW, 480 eV). A barrier joins r²SCAN's Fermi level to the bulk's HSE06 band edges through the electrostatic potential in that middle, with spin–orbit coupling in the valence edge. It and the interface energy are means of the cell's two interfaces. The interface energy is against the bulk semiconductor and the strained contact, whose strain energy is the learned potential's, at the chemical potentials given, which are in the middle of any range that is left free, and against the pure element for any added atoms. That with no reservoir has each cell at the potentials that favour it least, of those that the two crystals allow. A relaxation has settled once its forces are under 0.12 eV/Å and the next step promises under 0.03 eV, or once they are under 0.35 eV/Å and two steps have gained under 0.03 eV.", "check_against_measurements": {"summary": "This method failed its comparison with measurements on such contacts. Against published electron barriers of 13 contacts on GaN and AlN, it was 1.16 eV off (root mean square), though studies of n-type and p-type layers differ by more than that among themselves. Within one study, the difference between two contacts was 1.00 eV off, which is worse than the 0.42 eV of predicting none. AlGaN₂, BN, most compounds and interface energies are unchecked. That comparison came before the search was made to favour stoichiometric faces, and a rerun of most of its cases was still worse than predicting none. The calculated gaps of GaN and AlN are 3.15 and 5.61 eV, against a measured 3.43 (Liu et al., MRS Proceedings) and 6.02 (Physical Review B 82, 075208, 2010). So these values are this method's, and aren't known to be a real contact's.", "properties": {}}, "notes": ["every interface is clean and at 0 K; the search lets the outer 3 to 4 Å of each crystal mix, which for a reactive metal can take up most or all of the contact, as that may be only 11 Å thick", "the search is short and can miss the lowest arrangement, and the barriers have no image lowering or band bending", "the k-mesh is shifted to leave out the zone's centre, so states at a band's very edge aren't sampled; a negative barrier means that the Fermi level lies in the band, and its size is rough", "VASP supplied the band edges' small steps from the k-mesh to the true extrema, and the spin–orbit shift", "in choosing the cells, any more or less N than a stoichiometric face has was priced at whichever end of the semiconductor's range of chemical potentials favours it least"], "electron_barrier_eV": 1.97, "hole_barrier_eV": 3.81, "hse06_band_gap_eV": 5.78, "interface_energy_J_per_m2": 3.27, "interface_energy_with_no_reservoir_J_per_m2": 3.27, "values_are": "means over the cells", "cells_without_a_result": 0, "barrier_standard_error_eV": 0.16, "barrier_standard_error_is": "from the 0.27 eV by which such a contact's cells usually scatter", "chemical_potentials_against_the_elements_eV": {"B": -1.32, "N": -1.32, "Pb": 0.0}, "cells": [{"contact_face": "(110)", "contact_strains_percent": [2.3, 2.3], "area_angstrom2": 36.9, "formula": "B64N64Pb16", "electron_barrier_eV": 1.83, "hole_barrier_eV": 3.95, "interface_energy_J_per_m2": 3.26, "k_mesh": [4, 4, 1], "largest_force_eV_per_angstrom": 0.194, "relaxation_settled": true, "thickest_mixed_layer_angstrom": 0.0, "contact_atoms": 16, "contact_atoms_over_3.6_angstrom_from_the_semiconductors": 12, "structure_from_the_learned_potential": {"lattice_angstrom": [[5.11, 3.613, 0.0], [-5.11, 3.613, 0.0], [1.206, -0.015, 36.13]], "species": ["Pb", "Pb", "Pb", "Pb", "N", "N", "N", "N", "B", "B", "B", "B", "N", "N", "N", "B", "B", "B", "N", "B", "N", "N", "N", "N", "B", "B", "B", "B", "N", "B", "N", "B", "N", "B", "B", "N", "N", "N", "B", "N", "B", "B", "N", "B", "N", "N", "N", "N", "B", "B", "B", "B", "N", "N", "N", "N", "B", "B", "B", "B", "N", "N", "N", "N", "B", "B", "B", "B", "N", "N", "N", "N", "B", "B", "B", "B", "N", "N", "N", "N", "B", "B", "B", "B", "N", "N", "N", "N", "B", "B", "B", "B", "B", "B", "B", "N", "B", "N", "N", "N", "N", "B", "N", "N", "B", "N", "B", "B", "B", "B", "B", "B", "N", "N", "N", "N", "B", "B", "B", "B", "N", "N", "N", "N", "B", "B", "B", "B", "N", "N", "N", "N", "Pb", "Pb", "Pb", "Pb", "Pb", "Pb", "Pb", "Pb", "Pb", "Pb", "Pb", "Pb"], "cartesian_positions_angstrom": [[-0.016, 5.442, -13.616], [-0.016, 1.828, -13.616], [2.539, 3.545, -12.231], [-2.571, 3.545, -12.23], [2.573, 2.618, -9.591], [-2.539, 2.618, -9.591], [0.02, 2.62, -9.587], [0.02, 6.234, -9.588], [-1.252, 1.962, -9.343], [-1.25, 5.573, -9.343], [1.287, 5.571, -9.344], [1.287, 1.959, -9.342], [3.849, 4.47, -8.334], [-1.261, 4.466, -8.335], [1.292, 4.468, -8.334], [2.571, 3.593, -8.317], [0.017, 3.586, -8.323], [-2.541, 3.592, -8.317], [-3.818, 4.469, -8.334], [0.016, -0.026, -8.323], [0.013, 2.696, -7.024], [2.568, 2.697, -7.022], [-2.542, 2.695, -7.024], [0.014, 6.309, -7.024], [-1.263, 1.8, -6.989], [1.291, 5.412, -6.99], [-1.262, 5.413, -6.99], [1.29, 1.798, -6.988], [-1.267, 0.891, -5.745], [0.013, 3.607, -5.738], [1.289, 4.505, -5.748], [2.565, 3.607, -5.736], [-1.268, 4.506, -5.745], [0.012, -0.009, -5.737], [-2.544, 3.607, -5.74], [1.288, 0.89, -5.745], [-2.552, 2.705, -4.476], [0.003, 2.707, -4.472], [-1.275, 5.419, -4.459], [2.557, 2.706, -4.473], [-1.272, 1.805, -4.46], [1.281, 5.418, -4.464], [0.002, 6.318, -4.471], [1.281, 1.806, -4.462], [1.278, 4.517, -3.194], [-1.278, 4.517, -3.194], [-1.278, 0.903, -3.194], [1.278, 0.903, -3.194], [-2.555, 3.613, -3.194], [0.0, 0.0, -3.194], [0.0, 3.613, -3.194], [2.555, 3.613, -3.194], [-2.555, 2.71, -1.916], [0.0, 6.323, -1.916], [0.0, 2.71, -1.916], [2.555, 2.71, -1.916], [-1.278, 5.42, -1.916], [1.278, 1.807, -1.916], [1.278, 5.42, -1.916], [-1.278, 1.807, -1.916], [-1.278, 4.517, -0.639], [1.278, 0.903, -0.639], [1.278, 4.517, -0.639], [-1.278, 0.903, -0.639], [-5.11, 3.613, -0.639], [2.555, 3.613, -0.639], [-2.555, 3.613, -0.639], [0.0, 3.613, -0.639], [0.0, 6.323, 0.639], [2.555, 2.71, 0.639], [-2.555, 2.71, 0.639], [0.0, 2.71, 0.639], [1.278, 1.807, 0.639], [-1.278, 1.807, 0.639], [-1.278, 5.42, 0.639], [1.278, 5.42, 0.639], [1.278, 0.903, 1.916], [-1.278, 0.903, 1.916], [-1.278, 4.517, 1.916], [1.278, 4.517, 1.916], [2.555, 3.613, 1.916], [0.0, 3.613, 1.916], [-5.11, 3.613, 1.916], [-2.555, 3.613, 1.916], [2.555, 2.71, 3.194], [0.0, 2.71, 3.194], [0.0, 6.323, 3.194], [-2.555, 2.71, 3.194], [-1.278, 1.807, 3.194], [1.278, 5.42, 3.194], [1.278, 1.807, 3.194], [-1.278, 5.42, 3.194], [-2.555, 3.614, 4.46], [2.555, 3.614, 4.461], [0.0, -0.003, 4.462], [1.275, 0.9, 4.473], [-0.0, 3.613, 4.461], [-1.278, 4.513, 4.472], [-1.277, 0.899, 4.471], [1.276, 4.513, 4.473], [2.551, 2.703, 5.746], [1.276, 1.803, 5.737], [-0.002, 6.311, 5.746], [-0.003, 2.701, 5.746], [-1.281, 5.415, 5.738], [-2.558, 2.702, 5.743], [-1.28, 1.801, 5.736], [1.277, 5.415, 5.737], [-0.006, 3.612, 6.987], [2.553, 3.613, 6.99], [-0.004, -0.002, 6.986], [-2.558, 3.611, 6.987], [1.274, 0.894, 7.021], [-1.282, 4.509, 7.025], [-1.28, 0.896, 7.023], [1.272, 4.507, 7.021], [1.273, 1.796, 8.313], [-1.283, 5.403, 8.324], [1.277, 5.408, 8.313], [-1.281, 1.789, 8.322], [-0.006, 2.67, 8.332], [2.551, 2.67, 8.335], [-0.004, 6.279, 8.33], [-2.557, 2.669, 8.333], [-0.007, 3.772, 9.344], [-0.006, 0.155, 9.343], [-2.545, 3.771, 9.343], [2.562, 3.776, 9.342], [-1.276, 4.437, 9.586], [1.277, 4.438, 9.587], [-3.831, 4.432, 9.584], [3.835, 4.435, 9.583], [1.223, 5.368, 12.236], [1.223, 1.755, 12.236], [-1.336, 3.644, 13.612], [3.774, 3.644, 13.612], [1.213, 1.967, 15.604], [1.213, 5.58, 15.604], [-1.345, 3.76, 17.059], [3.765, 3.76, 17.059], [1.199, 1.941, 19.067], [1.199, 5.555, 19.067], [-1.353, 3.751, 20.53], [3.757, 3.751, 20.53]]}, "structure_relaxed_in_r2scan": {"lattice_angstrom": [[5.11, 3.613, 0.0], [-5.11, 3.613, 0.0], [1.24, -0.251, 36.226]], "species": ["Pb", "Pb", "Pb", "Pb", "N", "N", "N", "N", "B", "B", "B", "B", "N", "N", "N", "B", "B", "B", "N", "B", "N", "N", "N", "N", "B", "B", "B", "B", "N", "B", "N", "B", "N", "B", "B", "N", "N", "N", "B", "N", "B", "B", "N", "B", "N", "N", "N", "N", "B", "B", "B", "B", "N", "N", "N", "N", "B", "B", "B", "B", "N", "N", "N", "N", "B", "B", "B", "B", "N", "N", "N", "N", "B", "B", "B", "B", "N", "N", "N", "N", "B", "B", "B", "B", "N", "N", "N", "N", "B", "B", "B", "B", "B", "B", "B", "N", "B", "N", "N", "N", "N", "B", "N", "N", "B", "N", "B", "B", "B", "B", "B", "B", "N", "N", "N", "N", "B", "B", "B", "B", "N", "N", "N", "N", "B", "B", "B", "B", "N", "N", "N", "N", "Pb", "Pb", "Pb", "Pb", "Pb", "Pb", "Pb", "Pb", "Pb", "Pb", "Pb", "Pb"], "cartesian_positions_angstrom": [[-0.056, 6.096, -13.945], [-0.056, 2.482, -13.946], [2.499, 4.216, -12.519], [-2.611, 4.214, -12.519], [2.553, 2.659, -9.554], [-2.557, 2.659, -9.555], [-0.001, 2.657, -9.564], [-0.002, 6.27, -9.565], [-1.277, 1.988, -9.365], [-1.277, 5.601, -9.365], [1.274, 5.599, -9.368], [1.274, 1.985, -9.367], [3.831, 4.504, -8.327], [-1.279, 4.503, -8.327], [1.276, 4.503, -8.328], [2.553, 3.628, -8.344], [-0.002, 3.625, -8.349], [-2.556, 3.627, -8.344], [-3.834, 4.504, -8.327], [-0.001, 0.013, -8.351], [-0.001, 2.716, -7.014], [2.557, 2.715, -7.014], [-2.556, 2.717, -7.013], [0.001, 6.332, -7.015], [-1.278, 1.817, -7.006], [1.276, 5.43, -7.007], [-1.274, 5.431, -7.007], [1.277, 1.817, -7.006], [-1.282, 0.904, -5.746], [-0.0, 3.616, -5.745], [1.278, 4.518, -5.747], [2.553, 3.612, -5.744], [-1.279, 4.517, -5.748], [-0.003, 0.004, -5.745], [-2.555, 3.612, -5.742], [1.278, 0.902, -5.748], [-2.56, 2.707, -4.465], [-0.002, 2.711, -4.468], [-1.28, 5.421, -4.468], [2.552, 2.708, -4.466], [-1.279, 1.809, -4.467], [1.271, 5.422, -4.467], [-0.005, 6.325, -4.468], [1.274, 1.807, -4.469], [1.278, 4.517, -3.194], [-1.278, 4.517, -3.194], [-1.278, 0.903, -3.194], [1.278, 0.903, -3.194], [-2.555, 3.613, -3.194], [0.0, 0.0, -3.194], [0.0, 3.613, -3.194], [2.555, 3.613, -3.194], [-2.555, 2.71, -1.916], [0.0, 6.323, -1.916], [0.0, 2.71, -1.916], [2.555, 2.71, -1.916], [-1.278, 5.42, -1.916], [1.278, 1.807, -1.916], [1.278, 5.42, -1.916], [-1.278, 1.807, -1.916], [-1.278, 4.517, -0.639], [1.278, 0.903, -0.639], [1.278, 4.517, -0.639], [-1.278, 0.903, -0.639], [-5.11, 3.613, -0.639], [2.555, 3.613, -0.639], [-2.555, 3.613, -0.639], [0.0, 3.613, -0.639], [0.0, 6.323, 0.639], [2.555, 2.71, 0.639], [-2.555, 2.71, 0.639], [0.0, 2.71, 0.639], [1.278, 1.807, 0.639], [-1.278, 1.807, 0.639], [-1.278, 5.42, 0.639], [1.278, 5.42, 0.639], [1.278, 0.903, 1.916], [-1.278, 0.903, 1.916], [-1.278, 4.517, 1.916], [1.278, 4.517, 1.916], [2.555, 3.613, 1.916], [0.0, 3.613, 1.916], [-5.11, 3.613, 1.916], [-2.555, 3.613, 1.916], [2.555, 2.71, 3.194], [0.0, 2.71, 3.194], [0.0, 6.323, 3.194], [-2.555, 2.71, 3.194], [-1.278, 1.807, 3.194], [1.278, 5.42, 3.194], [1.278, 1.807, 3.194], [-1.278, 5.42, 3.194], [-2.555, 3.617, 4.466], [2.559, 3.614, 4.467], [-0.002, -0.002, 4.469], [1.274, 0.901, 4.467], [0.005, 3.613, 4.468], [-1.273, 4.514, 4.467], [-1.275, 0.905, 4.469], [1.282, 4.516, 4.468], [2.556, 2.711, 5.748], [1.28, 1.804, 5.744], [-0.001, 6.318, 5.749], [0.003, 2.707, 5.747], [-1.28, 5.417, 5.745], [-2.555, 2.713, 5.746], [-1.278, 1.808, 5.747], [1.28, 5.419, 5.746], [0.001, 3.619, 7.007], [2.556, 3.622, 7.008], [-0.004, 0.004, 7.008], [-2.557, 3.624, 7.006], [1.272, 0.906, 7.016], [-1.276, 4.519, 7.017], [-1.277, 0.908, 7.017], [1.277, 4.521, 7.017], [1.276, 1.817, 8.346], [-1.28, 5.428, 8.351], [1.278, 5.431, 8.347], [-1.28, 1.815, 8.353], [-0.002, 2.691, 8.328], [2.553, 2.694, 8.33], [-0.002, 6.304, 8.33], [-2.555, 2.696, 8.327], [-0.003, 3.789, 9.366], [-0.004, 0.175, 9.367], [-2.554, 3.793, 9.364], [2.556, 3.792, 9.366], [-1.278, 4.46, 9.566], [1.276, 4.462, 9.559], [-3.834, 4.462, 9.558], [3.832, 4.459, 9.568], [1.189, 5.922, 12.504], [1.19, 2.308, 12.504], [-1.362, 4.144, 13.933], [3.747, 4.145, 13.933], [1.193, 2.339, 15.619], [1.192, 5.952, 15.619], [-1.364, 4.109, 17.287], [3.746, 4.109, 17.287], [1.189, 2.282, 18.935], [1.189, 5.897, 18.935], [-1.366, 4.035, 20.6], [3.743, 4.035, 20.6]]}}, {"contact_face": "(100)", "contact_strains_percent": [2.3, -3.6], "area_angstrom2": 36.9, "formula": "B64N64Pb13", "electron_barrier_eV": 2.14, "hole_barrier_eV": 3.64, "interface_energy_J_per_m2": 3.27, "rough_electron_barriers_at_the_semiconductors_upper_and_lower_faces_from_the_field_in_its_middle_eV": [1.8, 2.47], "k_mesh": [6, 4, 1], "largest_force_eV_per_angstrom": 0.198, "relaxation_settled": true, "thickest_mixed_layer_angstrom": 0.0, "contact_atoms": 13, "contact_atoms_over_3.6_angstrom_from_the_semiconductors": 11, "structure_from_the_learned_potential": {"lattice_angstrom": [[-5.11, 0.0, 0.0], [-2.555, -7.227, 0.0], [-2.742, -3.278, 33.969]], "species": ["Pb", "Pb", "Pb", "Pb", "N", "N", "N", "N", "B", "B", "B", "B", "N", "N", "N", "B", "B", "N", "B", "B", "N", "N", "N", "N", "B", "B", "B", "B", "B", "N", "B", "N", "B", "B", "N", "N", "N", "N", "N", "N", "B", "B", "B", "B", "N", "N", "N", "N", "B", "B", "B", "B", "N", "N", "N", "N", "B", "B", "B", "B", "N", "N", "N", "N", "B", "B", "B", "B", "N", "N", "N", "N", "B", "B", "B", "B", "N", "N", "N", "N", "B", "B", "B", "B", "N", "N", "N", "N", "B", "B", "B", "B", "B", "N", "N", "N", "B", "B", "N", "B", "N", "B", "N", "B", "N", "N", "B", "B", "B", "B", "B", "B", "N", "N", "N", "N", "N", "N", "B", "N", "B", "N", "B", "B", "B", "B", "B", "B", "N", "N", "N", "N", "Pb", "Pb", "Pb", "Pb", "Pb", "Pb", "Pb", "Pb", "Pb"], "cartesian_positions_angstrom": [[-1.167, -3.322, -13.814], [-3.71, -0.8, -13.832], [-3.711, -5.822, -13.783], [-3.717, -3.377, -11.766], [-5.1, -4.619, -9.592], [-2.566, -4.619, -9.595], [-2.553, -0.961, -9.57], [-5.116, -0.97, -9.57], [-3.833, -1.639, -9.372], [-6.386, -5.265, -9.353], [-1.282, -1.622, -9.342], [-3.834, -5.29, -9.331], [-1.282, -2.752, -8.345], [-6.393, -6.354, -8.332], [-3.836, -2.746, -8.331], [-5.117, -7.239, -8.32], [-7.664, -7.242, -8.322], [-3.835, -6.362, -8.314], [-5.112, -3.621, -8.319], [-2.561, -3.624, -8.312], [-5.113, -4.52, -7.027], [-2.563, -0.912, -7.021], [-5.112, -0.912, -7.021], [-2.556, -4.524, -7.02], [-3.837, -1.814, -6.991], [-1.281, -1.81, -6.994], [-6.387, -5.42, -6.993], [-3.835, -5.419, -6.98], [-5.11, -7.233, -5.737], [-1.278, -2.72, -5.747], [-2.556, -7.233, -5.737], [-6.389, -6.332, -5.747], [-2.554, -3.618, -5.734], [-5.109, -3.616, -5.739], [-3.834, -6.331, -5.739], [-3.831, -2.722, -5.741], [-2.556, -4.524, -4.472], [-5.113, -4.523, -4.475], [-2.561, -0.911, -4.471], [-5.113, -0.91, -4.47], [-6.389, -5.422, -4.46], [-1.28, -1.809, -4.462], [-3.833, -5.42, -4.456], [-3.837, -1.811, -4.46], [-6.387, -6.323, -3.194], [-3.832, -6.323, -3.194], [-3.832, -2.71, -3.194], [-1.278, -2.71, -3.194], [-5.11, -3.613, -3.194], [-2.555, -3.613, -3.194], [-2.555, 0.0, -3.194], [0.0, 0.0, -3.194], [-5.11, -4.517, -1.916], [-2.555, -4.517, -1.916], [-2.555, -0.903, -1.916], [-5.11, -0.903, -1.916], [-3.832, -1.807, -1.916], [-1.278, -1.807, -1.916], [-3.832, -5.42, -1.916], [-6.387, -5.42, -1.916], [-3.832, -2.71, -0.639], [-1.278, -2.71, -0.639], [-3.832, -6.323, -0.639], [-6.387, -6.323, -0.639], [-2.555, 0.0, -0.639], [0.0, 0.0, -0.639], [-2.555, -3.613, -0.639], [-5.11, -3.613, -0.639], [-2.555, -0.903, 0.639], [-5.11, -0.903, 0.639], [-2.555, -4.517, 0.639], [-5.11, -4.517, 0.639], [-3.832, -5.42, 0.639], [-6.387, -5.42, 0.639], [-1.278, -1.807, 0.639], [-3.832, -1.807, 0.639], [-3.832, -6.323, 1.916], [-6.387, -6.323, 1.916], [-1.278, -2.71, 1.916], [-3.832, -2.71, 1.916], [-2.555, -3.613, 1.916], [-5.11, -3.613, 1.916], [0.0, 0.0, 1.916], [-2.555, 0.0, 1.916], [-2.555, -4.517, 3.194], [-5.11, -4.517, 3.194], [-5.11, -0.903, 3.194], [-2.555, -0.903, 3.194], [-1.278, -1.807, 3.194], [-3.832, -1.807, 3.194], [-6.387, -5.42, 3.194], [-3.832, -5.42, 3.194], [-2.55, -7.229, 4.461], [-3.828, -6.331, 4.472], [-1.276, -2.718, 4.47], [-3.832, -2.714, 4.473], [-5.107, -3.616, 4.463], [-2.554, -3.615, 4.46], [-6.386, -6.328, 4.472], [-5.107, -7.227, 4.461], [-5.111, -0.913, 5.744], [-1.278, -1.815, 5.738], [-2.553, -4.524, 5.745], [-3.83, -5.427, 5.739], [-5.106, -4.525, 5.746], [-2.555, -0.91, 5.746], [-3.831, -1.812, 5.74], [-6.383, -5.425, 5.739], [-5.103, -3.616, 6.994], [-2.549, -7.229, 6.993], [-5.104, -7.227, 6.993], [-2.551, -3.616, 6.996], [-1.273, -2.72, 7.023], [-3.828, -2.716, 7.024], [-6.382, -6.33, 7.022], [-3.827, -6.331, 7.023], [-5.102, -0.937, 8.333], [-5.109, -4.549, 8.334], [-1.267, -1.815, 8.323], [-2.545, -0.937, 8.331], [-3.824, -1.813, 8.327], [-2.553, -4.55, 8.334], [-6.386, -5.427, 8.329], [-3.831, -5.428, 8.329], [-2.552, -7.057, 9.339], [-5.1, -7.058, 9.339], [-2.553, -3.445, 9.346], [-5.104, -3.445, 9.345], [-6.38, -6.405, 9.578], [-3.829, -2.783, 9.578], [-3.826, -6.402, 9.578], [-1.272, -2.783, 9.587], [-1.312, -1.802, 12.518], [-6.423, -6.583, 12.648], [-3.873, -4.184, 12.714], [-1.324, -4.162, 15.021], [-3.877, -1.764, 15.026], [-3.878, -6.609, 15.038], [-3.885, -4.276, 17.728], [-1.329, -1.766, 17.766], [-6.439, -6.624, 17.797]]}, "structure_relaxed_in_r2scan": {"lattice_angstrom": [[-5.11, 0.0, 0.0], [-2.555, -7.227, 0.0], [-2.724, -3.588, 34.073]], "species": ["Pb", "Pb", "Pb", "Pb", "N", "N", "N", "N", "B", "B", "B", "B", "N", "N", "N", "B", "B", "N", "B", "B", "N", "N", "N", "N", "B", "B", "B", "B", "B", "N", "B", "N", "B", "B", "N", "N", "N", "N", "N", "N", "B", "B", "B", "B", "N", "N", "N", "N", "B", "B", "B", "B", "N", "N", "N", "N", "B", "B", "B", "B", "N", "N", "N", "N", "B", "B", "B", "B", "N", "N", "N", "N", "B", "B", "B", "B", "N", "N", "N", "N", "B", "B", "B", "B", "N", "N", "N", "N", "B", "B", "B", "B", "B", "N", "N", "N", "B", "B", "N", "B", "N", "B", "N", "B", "N", "N", "B", "B", "B", "B", "B", "B", "N", "N", "N", "N", "N", "N", "B", "N", "B", "N", "B", "B", "B", "B", "B", "B", "N", "N", "N", "N", "Pb", "Pb", "Pb", "Pb", "Pb", "Pb", "Pb", "Pb", "Pb"], "cartesian_positions_angstrom": [[-1.236, -2.943, -13.678], [-3.738, -0.558, -13.945], [-3.77, -5.428, -13.746], [-3.785, -2.951, -11.728], [-5.106, -4.583, -9.583], [-2.56, -4.584, -9.582], [-2.543, -0.913, -9.561], [-5.117, -0.92, -9.557], [-3.828, -1.661, -9.494], [-6.386, -5.245, -9.357], [-1.277, -1.578, -9.362], [-3.834, -5.258, -9.338], [-1.275, -2.72, -8.339], [-6.387, -6.327, -8.318], [-3.835, -2.717, -8.328], [-5.112, -7.214, -8.347], [-7.659, -7.216, -8.344], [-3.83, -6.332, -8.309], [-5.104, -3.592, -8.349], [-2.561, -3.586, -8.35], [-5.107, -4.505, -7.02], [-2.556, -0.893, -7.017], [-5.11, -0.899, -7.018], [-2.555, -4.502, -7.024], [-3.831, -1.799, -7.024], [-1.28, -1.793, -7.012], [-6.387, -5.402, -7.006], [-3.83, -5.408, -7.004], [-5.109, -7.225, -5.747], [-1.275, -2.708, -5.75], [-2.553, -7.224, -5.751], [-6.386, -6.32, -5.75], [-2.555, -3.607, -5.751], [-5.107, -3.61, -5.748], [-3.832, -6.317, -5.743], [-3.833, -2.706, -5.744], [-2.552, -4.512, -4.469], [-5.111, -4.514, -4.467], [-2.552, -0.903, -4.467], [-5.113, -0.9, -4.47], [-6.387, -5.418, -4.471], [-1.276, -1.807, -4.471], [-3.831, -5.414, -4.466], [-3.833, -1.801, -4.469], [-6.387, -6.323, -3.194], [-3.832, -6.323, -3.194], [-3.832, -2.71, -3.194], [-1.278, -2.71, -3.194], [-5.11, -3.613, -3.194], [-2.555, -3.613, -3.194], [-2.555, 0.0, -3.194], [0.0, 0.0, -3.194], [-5.11, -4.517, -1.916], [-2.555, -4.517, -1.916], [-2.555, -0.903, -1.916], [-5.11, -0.903, -1.916], [-3.832, -1.807, -1.916], [-1.278, -1.807, -1.916], [-3.832, -5.42, -1.916], [-6.387, -5.42, -1.916], [-3.832, -2.71, -0.639], [-1.278, -2.71, -0.639], [-3.832, -6.323, -0.639], [-6.387, -6.323, -0.639], [-2.555, 0.0, -0.639], [0.0, 0.0, -0.639], [-2.555, -3.613, -0.639], [-5.11, -3.613, -0.639], [-2.555, -0.903, 0.639], [-5.11, -0.903, 0.639], [-2.555, -4.517, 0.639], [-5.11, -4.517, 0.639], [-3.832, -5.42, 0.639], [-6.387, -5.42, 0.639], [-1.278, -1.807, 0.639], [-3.832, -1.807, 0.639], [-3.832, -6.323, 1.916], [-6.387, -6.323, 1.916], [-1.278, -2.71, 1.916], [-3.832, -2.71, 1.916], [-2.555, -3.613, 1.916], [-5.11, -3.613, 1.916], [0.0, 0.0, 1.916], [-2.555, 0.0, 1.916], [-2.555, -4.517, 3.194], [-5.11, -4.517, 3.194], [-5.11, -0.903, 3.194], [-2.555, -0.903, 3.194], [-1.278, -1.807, 3.194], [-3.832, -1.807, 3.194], [-6.387, -5.42, 3.194], [-3.832, -5.42, 3.194], [-2.557, -7.227, 4.466], [-3.835, -6.324, 4.47], [-1.279, -2.71, 4.471], [-3.834, -2.708, 4.472], [-5.111, -3.612, 4.465], [-2.557, -3.613, 4.467], [-6.39, -6.323, 4.471], [-5.112, -7.227, 4.467], [-5.113, -0.907, 5.748], [-1.282, -1.81, 5.749], [-2.558, -4.519, 5.749], [-3.836, -5.422, 5.748], [-5.113, -4.518, 5.747], [-2.558, -0.902, 5.752], [-3.834, -1.809, 5.75], [-6.39, -5.423, 5.75], [-5.111, -3.61, 7.006], [-2.558, -7.225, 7.007], [-5.112, -7.218, 7.009], [-2.556, -3.609, 7.007], [-1.278, -2.711, 7.021], [-3.834, -2.712, 7.02], [-6.392, -6.324, 7.021], [-3.832, -6.322, 7.02], [-5.111, -0.922, 8.332], [-5.111, -4.533, 8.334], [-1.278, -1.799, 8.349], [-2.555, -0.921, 8.33], [-3.833, -1.798, 8.348], [-2.556, -4.536, 8.331], [-6.388, -5.411, 8.349], [-3.835, -5.411, 8.351], [-2.557, -7.047, 9.36], [-5.11, -7.045, 9.358], [-2.558, -3.431, 9.359], [-5.11, -3.43, 9.363], [-6.389, -6.38, 9.567], [-3.833, -2.762, 9.567], [-3.834, -6.381, 9.569], [-1.28, -2.767, 9.57], [-1.24, -1.744, 13.04], [-6.436, -6.556, 12.965], [-4.019, -4.166, 13.108], [-1.393, -4.156, 15.341], [-3.77, -1.747, 15.365], [-3.893, -6.558, 15.325], [-3.974, -4.287, 17.905], [-1.227, -1.727, 18.018], [-6.468, -6.619, 17.888]]}}, {"contact_face": "(110)", "contact_strains_percent": [2.3, 2.3], "area_angstrom2": 55.4, "formula": "B96N96Pb24", "electron_barrier_eV": 1.94, "hole_barrier_eV": 3.84, "interface_energy_J_per_m2": 3.28, "rough_electron_barriers_at_the_semiconductors_upper_and_lower_faces_from_the_field_in_its_middle_eV": [2.02, 1.85], "k_mesh": [4, 4, 1], "largest_force_eV_per_angstrom": 0.155, "relaxation_settled": true, "thickest_mixed_layer_angstrom": 0.0, "contact_atoms": 24, "contact_atoms_over_3.6_angstrom_from_the_semiconductors": 18, "structure_from_the_learned_potential": {"lattice_angstrom": [[5.11, 3.613, 0.0], [-5.11, 7.227, 0.0], [0.472, -4.039, 36.531]], "species": ["Pb", "Pb", "Pb", "Pb", "Pb", "Pb", "N", "N", "N", "N", "N", "N", "B", "B", "B", "B", "B", "B", "B", "B", "N", "B", "B", "B", "N", "N", "B", "N", "N", "N", "N", "N", "N", "N", "N", "N", "B", "B", "B", "B", "B", "B", "B", "B", "N", "N", "N", "B", "B", "N", "N", "B", "B", "N", "N", "B", "N", "B", "B", "B", "B", "N", "N", "N", "B", "N", "N", "N", "N", "N", "N", "N", "B", "B", "B", "B", "B", "B", "N", "N", "N", "N", "N", "N", "B", "B", "B", "B", "B", "B", "N", "N", "N", "N", "N", "N", "B", "B", "B", "B", "B", "B", "N", "N", "N", "N", "N", "N", "B", "B", "B", "B", "B", "B", "N", "N", "N", "N", "N", "N", "B", "B", "B", "B", "B", "B", "N", "N", "N", "N", "N", "N", "B", "B", "B", "B", "B", "B", "N", "N", "N", "B", "B", "N", "N", "N", "B", "B", "B", "B", "B", "N", "B", "N", "N", "B", "B", "N", "N", "B", "B", "N", "B", "B", "B", "B", "B", "B", "N", "N", "N", "N", "N", "N", "N", "N", "B", "B", "N", "B", "N", "B", "B", "N", "B", "N", "B", "B", "B", "B", "B", "B", "N", "N", "N", "N", "N", "N", "Pb", "Pb", "Pb", "Pb", "Pb", "Pb", "Pb", "Pb", "Pb", "Pb", "Pb", "Pb", "Pb", "Pb", "Pb", "Pb", "Pb", "Pb"], "cartesian_positions_angstrom": [[2.804, 2.124, -13.842], [1.203, 8.273, -13.826], [-0.494, 3.424, -13.865], [2.13, 5.202, -12.599], [-1.359, 6.499, -12.442], [0.187, 0.204, -12.275], [0.01, 9.848, -9.593], [2.565, 2.637, -9.583], [-2.542, 6.23, -9.58], [0.008, 2.638, -9.578], [2.563, 6.246, -9.571], [0.003, 6.241, -9.574], [-1.279, 9.194, -9.352], [1.286, 1.983, -9.345], [-3.821, 5.57, -9.347], [-1.266, 1.973, -9.342], [1.284, 5.583, -9.335], [-1.266, 5.572, -9.323], [-2.55, 7.21, -8.321], [2.56, 7.21, -8.316], [-1.275, 8.091, -8.331], [0.01, 3.598, -8.32], [0.004, 7.212, -8.317], [2.564, 3.598, -8.322], [1.281, 8.09, -8.325], [-3.825, 8.092, -8.334], [5.116, 3.601, -8.319], [3.841, 4.479, -8.329], [1.287, 4.481, -8.322], [-1.272, 4.475, -8.314], [0.008, 6.312, -7.015], [-2.549, 6.314, -7.021], [0.004, 2.698, -7.02], [2.56, 6.313, -7.018], [2.557, 2.7, -7.021], [0.003, 9.924, -7.023], [-1.277, 9.032, -6.989], [-1.274, 1.802, -6.987], [-3.826, 5.417, -6.985], [1.283, 1.804, -6.989], [1.288, 5.416, -6.985], [-1.271, 5.417, -6.979], [-2.55, 7.22, -5.735], [-2.548, 3.61, -5.738], [-1.278, 8.125, -5.747], [1.284, 0.896, -5.748], [1.286, 8.123, -5.746], [0.005, 7.228, -5.732], [0.006, 3.61, -5.734], [3.832, 4.506, -5.747], [1.282, 4.51, -5.748], [2.556, 3.608, -5.737], [0.005, -0.003, -5.735], [-1.274, 4.509, -5.741], [-2.552, 6.32, -4.469], [-3.827, 5.42, -4.462], [2.554, 6.322, -4.473], [1.282, 1.806, -4.461], [1.28, 5.418, -4.464], [-1.274, 9.036, -4.461], [-1.276, 1.808, -4.463], [0.004, 9.932, -4.47], [2.557, 2.709, -4.471], [0.003, 2.706, -4.469], [-1.274, 5.42, -4.459], [0.003, 6.318, -4.469], [1.278, 8.13, -3.194], [1.278, 0.903, -3.194], [3.832, 4.517, -3.194], [-1.278, 4.517, -3.194], [-1.278, 8.13, -3.194], [1.278, 4.517, -3.194], [-2.555, 7.227, -3.194], [2.555, 3.613, -3.194], [0.0, 3.613, -3.194], [0.0, 7.227, -3.194], [-5.11, 7.227, -3.194], [-2.555, 3.613, -3.194], [-2.555, 6.323, -1.916], [2.555, 2.71, -1.916], [0.0, 2.71, -1.916], [0.0, 6.323, -1.916], [0.0, 9.936, -1.916], [2.555, 6.323, -1.916], [-1.278, 9.033, -1.916], [-1.278, 1.807, -1.916], [1.278, 5.42, -1.916], [-3.832, 5.42, -1.916], [1.278, 1.807, -1.916], [-1.278, 5.42, -1.916], [-1.278, 8.13, -0.639], [3.832, 4.517, -0.639], [1.278, 4.517, -0.639], [1.278, 8.13, -0.639], [1.278, 0.903, -0.639], [-1.278, 4.517, -0.639], [-5.11, 7.227, -0.639], [0.0, 3.613, -0.639], [-2.555, 3.613, -0.639], [-2.555, 7.227, -0.639], [2.555, 3.613, -0.639], [0.0, 7.227, -0.639], [0.0, 9.936, 0.639], [0.0, 2.71, 0.639], [2.555, 6.323, 0.639], [-2.555, 6.323, 0.639], [2.555, 2.71, 0.639], [0.0, 6.323, 0.639], [1.278, 1.807, 0.639], [1.278, 5.42, 0.639], [-1.278, 5.42, 0.639], [-1.278, 9.033, 0.639], [-1.278, 1.807, 0.639], [-3.832, 5.42, 0.639], [1.278, 0.903, 1.916], [1.278, 4.517, 1.916], [-1.278, 4.517, 1.916], [-1.278, 8.13, 1.916], [3.832, 4.517, 1.916], [1.278, 8.13, 1.916], [2.555, 3.613, 1.916], [-2.555, 3.613, 1.916], [0.0, 7.227, 1.916], [-5.11, 7.227, 1.916], [0.0, 3.613, 1.916], [-2.555, 7.227, 1.916], [2.555, 2.71, 3.194], [2.555, 6.323, 3.194], [0.0, 6.323, 3.194], [0.0, 9.936, 3.194], [0.0, 2.71, 3.194], [-2.555, 6.323, 3.194], [-1.278, 1.807, 3.194], [-1.278, 5.42, 3.194], [-3.832, 5.42, 3.194], [1.278, 1.807, 3.194], [1.278, 5.42, 3.194], [-1.278, 9.033, 3.194], [3.832, 4.514, 4.473], [1.271, 4.515, 4.474], [1.279, 0.9, 4.469], [-2.559, 3.618, 4.462], [-2.552, 7.228, 4.464], [-1.279, 4.514, 4.471], [-1.275, 8.127, 4.468], [1.273, 8.129, 4.468], [0.0, 7.227, 4.46], [2.553, 3.613, 4.465], [0.002, 0.0, 4.461], [-0.003, 3.61, 4.462], [1.277, 1.804, 5.736], [-2.555, 6.317, 5.748], [-1.282, 1.804, 5.742], [2.551, 6.322, 5.745], [-0.003, 6.322, 5.746], [-1.277, 9.029, 5.734], [1.274, 5.42, 5.741], [-0.002, 9.931, 5.744], [2.555, 2.705, 5.75], [-3.833, 5.418, 5.735], [-1.277, 5.419, 5.738], [-0.005, 2.706, 5.748], [2.554, 3.612, 6.988], [-0.0, -0.003, 6.986], [-0.001, 3.611, 6.99], [-2.559, 3.614, 6.987], [-2.558, 7.224, 6.989], [-0.004, 7.229, 6.988], [1.277, 0.893, 7.019], [-1.284, 8.12, 7.018], [1.275, 4.507, 7.021], [-1.28, 4.508, 7.023], [1.274, 8.124, 7.022], [3.83, 4.505, 7.021], [2.553, 2.674, 8.32], [-0.004, 9.902, 8.322], [1.276, 1.794, 8.324], [-1.281, 5.417, 8.322], [2.551, 6.288, 8.327], [1.274, 5.411, 8.323], [-0.005, 2.674, 8.326], [-1.28, 9.021, 8.321], [-1.281, 1.793, 8.323], [-2.557, 6.29, 8.329], [-3.835, 5.417, 8.323], [-0.003, 6.291, 8.334], [2.556, 3.776, 9.331], [0.001, 3.774, 9.34], [-0.002, 0.159, 9.351], [-2.566, 3.775, 9.342], [-0.003, 7.402, 9.353], [-2.561, 7.399, 9.348], [-3.839, 8.063, 9.576], [3.83, 4.441, 9.569], [1.277, 4.441, 9.586], [1.278, 8.062, 9.584], [-1.282, 4.437, 9.589], [-1.281, 8.06, 9.583], [-1.636, 5.309, 12.307], [-0.037, 10.076, 12.476], [1.675, 4.208, 12.529], [-0.864, 2.365, 13.858], [-2.611, 8.295, 13.793], [0.844, 7.182, 13.828], [1.658, 4.129, 15.828], [-0.061, 10.162, 15.759], [-1.72, 5.372, 15.724], [-0.9, 2.348, 17.256], [-2.61, 8.338, 17.182], [0.811, 7.179, 17.243], [1.65, 4.197, 19.291], [-0.04, 10.181, 19.278], [-1.778, 5.346, 19.275], [-0.895, 2.352, 20.755], [-2.584, 8.388, 20.672], [0.745, 7.152, 20.817]]}, "structure_relaxed_in_r2scan": {"lattice_angstrom": [[5.11, 3.613, 0.0], [-5.11, 7.227, 0.0], [0.532, -4.091, 36.865]], "species": ["Pb", "Pb", "Pb", "Pb", "Pb", "Pb", "N", "N", "N", "N", "N", "N", "B", "B", "B", "B", "B", "B", "B", "B", "N", "B", "B", "B", "N", "N", "B", "N", "N", "N", "N", "N", "N", "N", "N", "N", "B", "B", "B", "B", "B", "B", "B", "B", "N", "N", "N", "B", "B", "N", "N", "B", "B", "N", "N", "B", "N", "B", "B", "B", "B", "N", "N", "N", "B", "N", "N", "N", "N", "N", "N", "N", "B", "B", "B", "B", "B", "B", "N", "N", "N", "N", "N", "N", "B", "B", "B", "B", "B", "B", "N", "N", "N", "N", "N", "N", "B", "B", "B", "B", "B", "B", "N", "N", "N", "N", "N", "N", "B", "B", "B", "B", "B", "B", "N", "N", "N", "N", "N", "N", "B", "B", "B", "B", "B", "B", "N", "N", "N", "N", "N", "N", "B", "B", "B", "B", "B", "B", "N", "N", "N", "B", "B", "N", "N", "N", "B", "B", "B", "B", "B", "N", "B", "N", "N", "B", "B", "N", "N", "B", "B", "N", "B", "B", "B", "B", "B", "B", "N", "N", "N", "N", "N", "N", "N", "N", "B", "B", "N", "B", "N", "B", "B", "N", "B", "N", "B", "B", "B", "B", "B", "B", "N", "N", "N", "N", "N", "N", "Pb", "Pb", "Pb", "Pb", "Pb", "Pb", "Pb", "Pb", "Pb", "Pb", "Pb", "Pb", "Pb", "Pb", "Pb", "Pb", "Pb", "Pb"], "cartesian_positions_angstrom": [[2.902, 2.274, -14.115], [1.129, 8.408, -14.178], [-0.623, 3.424, -14.25], [1.902, 5.218, -12.879], [-1.433, 6.531, -12.819], [0.292, 0.549, -12.674], [0.004, 9.876, -9.567], [2.558, 2.654, -9.57], [-2.554, 6.264, -9.566], [-0.0, 2.662, -9.564], [2.555, 6.275, -9.563], [-0.003, 6.268, -9.561], [-1.277, 9.217, -9.359], [1.278, 1.989, -9.373], [-3.831, 5.6, -9.353], [-1.277, 1.993, -9.365], [1.278, 5.602, -9.368], [-1.278, 5.596, -9.355], [-2.555, 7.236, -8.35], [2.556, 7.237, -8.347], [-1.28, 8.115, -8.326], [0.0, 3.627, -8.35], [-0.001, 7.239, -8.348], [2.555, 3.623, -8.356], [1.279, 8.112, -8.325], [-3.833, 8.114, -8.331], [5.111, 3.622, -8.352], [3.835, 4.5, -8.332], [1.278, 4.502, -8.333], [-1.278, 4.5, -8.324], [-0.0, 6.33, -7.016], [-2.554, 6.323, -7.017], [0.002, 2.716, -7.019], [2.555, 6.323, -7.017], [2.557, 2.715, -7.019], [0.0, 9.939, -7.017], [-1.278, 9.043, -7.005], [-1.274, 1.814, -7.008], [-3.833, 5.426, -7.004], [1.279, 1.818, -7.009], [1.276, 5.424, -7.007], [-1.274, 5.425, -7.005], [-2.554, 7.225, -5.748], [-2.556, 3.607, -5.745], [-1.278, 8.131, -5.747], [1.281, 0.905, -5.747], [1.278, 8.128, -5.745], [-0.0, 7.227, -5.745], [0.0, 3.614, -5.748], [3.834, 4.516, -5.745], [1.279, 4.515, -5.744], [2.556, 3.612, -5.748], [0.003, 0.001, -5.749], [-1.281, 4.515, -5.746], [-2.556, 6.322, -4.468], [-3.832, 5.419, -4.467], [2.554, 6.321, -4.465], [1.278, 1.81, -4.467], [1.276, 5.421, -4.467], [-1.276, 9.034, -4.467], [-1.277, 1.81, -4.466], [0.002, 9.936, -4.47], [2.557, 2.71, -4.468], [0.001, 2.712, -4.469], [-1.278, 5.42, -4.467], [-0.001, 6.323, -4.468], [1.278, 8.13, -3.194], [1.278, 0.903, -3.194], [3.832, 4.517, -3.194], [-1.278, 4.517, -3.194], [-1.278, 8.13, -3.194], [1.278, 4.517, -3.194], [-2.555, 7.227, -3.194], [2.555, 3.613, -3.194], [0.0, 3.613, -3.194], [0.0, 7.227, -3.194], [-5.11, 7.227, -3.194], [-2.555, 3.613, -3.194], [-2.555, 6.323, -1.916], [2.555, 2.71, -1.916], [0.0, 2.71, -1.916], [0.0, 6.323, -1.916], [0.0, 9.936, -1.916], [2.555, 6.323, -1.916], [-1.278, 9.033, -1.916], [-1.278, 1.807, -1.916], [1.278, 5.42, -1.916], [-3.832, 5.42, -1.916], [1.278, 1.807, -1.916], [-1.278, 5.42, -1.916], [-1.278, 8.13, -0.639], [3.832, 4.517, -0.639], [1.278, 4.517, -0.639], [1.278, 8.13, -0.639], [1.278, 0.903, -0.639], [-1.278, 4.517, -0.639], [-5.11, 7.227, -0.639], [0.0, 3.613, -0.639], [-2.555, 3.613, -0.639], [-2.555, 7.227, -0.639], [2.555, 3.613, -0.639], [0.0, 7.227, -0.639], [0.0, 9.936, 0.639], [0.0, 2.71, 0.639], [2.555, 6.323, 0.639], [-2.555, 6.323, 0.639], [2.555, 2.71, 0.639], [0.0, 6.323, 0.639], [1.278, 1.807, 0.639], [1.278, 5.42, 0.639], [-1.278, 5.42, 0.639], [-1.278, 9.033, 0.639], [-1.278, 1.807, 0.639], [-3.832, 5.42, 0.639], [1.278, 0.903, 1.916], [1.278, 4.517, 1.916], [-1.278, 4.517, 1.916], [-1.278, 8.13, 1.916], [3.832, 4.517, 1.916], [1.278, 8.13, 1.916], [2.555, 3.613, 1.916], [-2.555, 3.613, 1.916], [0.0, 7.227, 1.916], [-5.11, 7.227, 1.916], [0.0, 3.613, 1.916], [-2.555, 7.227, 1.916], [2.555, 2.71, 3.194], [2.555, 6.323, 3.194], [0.0, 6.323, 3.194], [0.0, 9.936, 3.194], [0.0, 2.71, 3.194], [-2.555, 6.323, 3.194], [-1.278, 1.807, 3.194], [-1.278, 5.42, 3.194], [-3.832, 5.42, 3.194], [1.278, 1.807, 3.194], [1.278, 5.42, 3.194], [-1.278, 9.033, 3.194], [3.834, 4.516, 4.469], [1.277, 4.515, 4.466], [1.278, 0.902, 4.468], [-2.554, 3.613, 4.467], [-2.555, 7.227, 4.468], [-1.278, 4.516, 4.468], [-1.276, 8.129, 4.469], [1.277, 8.127, 4.468], [-0.001, 7.226, 4.466], [2.556, 3.614, 4.469], [0.0, -0.0, 4.471], [0.0, 3.613, 4.468], [1.278, 1.804, 5.75], [-2.556, 6.322, 5.745], [-1.276, 1.804, 5.749], [2.555, 6.322, 5.744], [-0.0, 6.322, 5.744], [-1.276, 9.035, 5.748], [1.278, 5.418, 5.746], [0.001, 9.936, 5.747], [2.555, 2.709, 5.745], [-3.834, 5.42, 5.749], [-1.279, 5.419, 5.747], [0.001, 2.709, 5.745], [2.558, 3.618, 7.007], [0.003, 0.001, 7.021], [-0.0, 3.617, 7.005], [-2.556, 3.621, 7.002], [-2.554, 7.234, 7.007], [-0.002, 7.236, 7.002], [1.278, 0.904, 7.02], [-1.277, 8.136, 7.019], [1.277, 4.517, 7.015], [-1.278, 4.52, 7.019], [1.277, 8.132, 7.018], [3.835, 4.516, 7.016], [2.557, 2.698, 8.324], [0.003, 9.925, 8.338], [1.281, 1.813, 8.356], [-1.282, 5.433, 8.347], [2.552, 6.306, 8.319], [1.273, 5.43, 8.341], [-0.0, 2.692, 8.323], [-1.272, 9.051, 8.355], [-1.277, 1.808, 8.352], [-2.556, 6.31, 8.332], [-3.835, 5.434, 8.353], [-0.003, 6.309, 8.324], [2.556, 3.802, 9.357], [-0.002, 3.794, 9.344], [0.001, 0.163, 9.442], [-2.557, 3.79, 9.348], [0.0, 7.41, 9.35], [-2.555, 7.422, 9.366], [-3.822, 8.091, 9.57], [3.823, 4.472, 9.567], [1.268, 4.462, 9.557], [1.281, 8.065, 9.567], [-1.28, 4.455, 9.564], [-1.27, 8.076, 9.566], [-1.604, 5.409, 12.626], [0.103, 9.863, 12.286], [1.979, 4.138, 12.733], [-0.802, 2.541, 14.072], [-2.578, 8.24, 13.995], [0.893, 7.16, 14.024], [1.718, 4.208, 15.866], [-0.12, 10.252, 15.47], [-1.822, 5.344, 15.838], [-0.895, 2.32, 17.54], [-2.509, 8.478, 17.514], [0.725, 7.158, 17.562], [1.646, 4.216, 19.19], [-0.004, 10.217, 19.215], [-1.783, 5.296, 19.154], [-0.941, 2.368, 20.86], [-2.635, 8.399, 20.846], [0.752, 7.206, 20.993]]}}], "run_times": ["structure search with the learned potential PET-MAD, 3 runs (141 to 216 atoms): 855 to 1,092 s each on 16 vCPUs (AMD EPYC).", "r²SCAN relaxation in our DFT code, 3 runs (141 to 216 atoms): 211 to 484 s each on 16 vCPUs (AMD EPYC).", "r²SCAN single point in our DFT code (144 atoms): 226 s on 16 vCPUs (AMD EPYC).", "r²SCAN single point in our DFT code, 2 runs (141 to 216 atoms): 101 to 156 s each on 16 vCPUs (AMD EPYC)."]}